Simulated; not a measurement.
{"step": "RuCl2(CO)3* + AlH3* → RuCl(CO)3* + AlH3Cl*", "face": "RuAl(110)", "about": "Part of a network of reactions for the thermal atomic layer deposition of RuAl on itself. The slab was cut from the crystal at rev-vdW-DF2's lattice (a = 2.993 Å), and is 6.3 Å thick, with its lowest 50% of atoms held and Al and Ru outermost. In rev-vdW-DF2 its surface energy is 42% above that of the lowest face that was tried, (100), at chemical potentials midway between those of the film's equilibria with its two neighbouring solids. In rev-vdW-DF2's tests of this slab with Cl, CO and an adatom, a finer k-mesh than the energies' moved an energy of adsorption by up to 0.007 eV (0.4%), a wider cell (where the site was the same) by 0.01 eV (0.6%), and more held layers by 0.05 eV (2.7%), where the percentages are of those energies' mean size. The clean slab has no moment in rev-vdW-DF2, but r²SCAN+rVV10 has a magnetic state that is 1 meV an atom lower, which isn't used.", "method": "Plane-wave PAW DFT in our DFT code. rev-vdW-DF2 made the structures and vibrations, from starts that learned potentials proposed, and r²SCAN+rVV10, optB88-vdW and RPBE are single points on those structures. optB88-vdW is close kin to rev-vdW-DF2, so their agreement shows little, and RPBE has no dispersion, so it binds large fragments too weakly. A star marks what is adsorbed. Each fragment is alone in its cell on a clean face, where a film that grows is crowded and rough. Energies are electronic, with no zero-point energy unless they say so. The slab is Al56Ru56, with its lowest 56 atoms held, in a cell of 1.77 nm² by 25 Å, with a dipole correction. Its k-mesh is 2×2 shifted for structures and 3×3 shifted for energies, which are extrapolated from a Gaussian smearing of 0.2 eV. Each energy had a search for lower electronic states. rev-vdW-DF2's also tested for a magnet, and the other methods have spin only where it found one. Wavenumbers are with the slab held still, so by the reduced mass the stretch of a bond to one of its atoms is too low, by up to about half where that atom is much the lighter. Reactants and products are each at their lowest found, and apart, from runs that aren't among those timed here. For a metal complex that any cycle doses, a whole silane, H2, O2, O3 and N2O, that is only among the forms in which it lands from the gas. Atoms count as bonded within 1.22 times the sum of their covalent radii plus 0.1 Å, and hollows of different stacking aren't told apart.", "search": "The learned potential PET-MAD began 36 scans and 80 guesses with the bonds half made, and refined the lowest. Another learned potential climbed from 32 copies of the lowest tops. DFT tried 1 of the lowest paths, and a lower one may exist. Moves between sites and conformers are taken to be faster than the step. One calculator jumped between all these structures, which is the likely cause of any warning on its trajectory's energy.", "known_errors": ["Against 15 barriers of small molecules on Ru, Rh, Ir and NiAl, derived from measurements (three are those of functionals that match molecular beams, one of them RPBE), the mean absolute error was 0.41 eV (46% of the mean size) in rev-vdW-DF2, 0.50 (55%) in r²SCAN+rVV10, 0.35 (39%) in optB88-vdW and 0.16 (18%) in RPBE. On average rev-vdW-DF2 put the 7 from the gas 0.56 eV (77%) too low, the 5 splittings on the surface 0.29 eV (31%) too low and the 3 recombinations 0.28 eV (22%) too high. In rev-vdW-DF2, 29 differences between them of over 0.2 eV (0.87 on average) were 58% off, and 86% had the right sign. So rev-vdW-DF2 missed our pass mark (0.2 eV and 25%, with differences under 50% off and 85% right in sign). RPBE met it. Trends between faces are barely tested. No measured case had a halogen, a precursor or a large ligand, or was on Mo or a silicide.", "In all 26 whole reactions that were checked against tabulated enthalpies (of metal halides, carbonyls and RuO₄), all four methods put the way from the gaseous precursor to the film too far uphill, by a mean 1.6 to 1.9 eV a molecule (47% to 57% of the mean size). Their spread doesn't show this error, and how it's shared among the steps is unknown.", "A random 162 steps were searched again on PET-MAD alone, about three times as hard and from another seed. In rev-vdW-DF2 its top was over 0.1 eV lower (about 14% of a typical barrier) in 24, and that much higher in 11. Only 10 of the lower ones were converged saddles that lead to the products, and those were at most 0.5 eV lower.", "As a test of the program alone, VASP made r²SCAN+rVV10 single points on the same structures for 1099 steps of smaller fragments without spin. Its barriers differed from our DFT code's by a mean 0.004 eV (0.6% of their mean size), and by at most 0.03."], "outcome": "On the lowest proposed path DFT couldn't converge this step's saddle, so the barrier is only an estimate, which may be too high or too low. The top is no stationary point: DFT relaxed it with its reacting coordinates held where PET-MAD's path was highest, and with springs on any other bond within the adsorbate that was about to part. Its distances from the slab were held too, as a first relaxation slid away from that point or was otherwise unsound. ", "reaction_energy_eV": {"rev-vdW-DF2": -0.42, "r²SCAN+rVV10": -0.59, "optB88-vdW": -0.35, "RPBE": -0.42, "range": "0.24 eV, 54% of their mean size (0.24 eV without RPBE)", "signs": "agree"}, "in_rev-vdW-DF2": {"apart": {"RuCl2(CO)3*": "Ru to 2 Al and 2 Ru; C to 1 Al and 2 Ru (×2); O to 1 Ru (×2); Cl to 2 Ru (×2)", "AlH3*": "Al to 2 Al and 2 Ru; H to 1 Ru (×2)", "AlH3Cl*": "Al to 1 Al and 2 Ru; H to 1 Ru (×2); H to 1 Al and 2 Ru", "RuCl(CO)3*": "Ru to 2 Al and 2 Ru; C to 1 Al and 2 Ru (×3); O to 1 Ru (×2); Cl to 2 Ru"}, "at_the_top": {"bonds_to_the_slab_Å": {"Ru1–Al(s)": [2.37, 2.94], "Ru1–Ru(s)": [2.75, 2.91], "C2–Ru(s)": [1.92, 2.47], "C2–Al(s)": [2.41], "C4–Ru(s)": [1.98], "C4–Al(s)": [2.44], "O5–Ru(s)": [2.35], "Cl8–Ru(s)": [2.45], "Cl9–Al(s)": [2.48], "Al10–Ru(s)": [2.49], "Al10–Al(s)": [2.76, 3.12], "H12–Ru(s)": [1.67], "H13–Al(s)": [1.79]}, "own_bonds_Å": {"Ru1–C2": 2.4, "C2–O3": 1.21, "Ru1–C4": 2.01, "C4–O5": 1.23, "Ru1–C6": 1.9, "C6–O7": 1.16, "Ru1–Cl8": 2.49, "Cl9–Al10": 2.25, "Al10–H11": 1.58, "Al10–H12": 1.89, "Al10–H13": 1.73}, "bader_charge_e": -2.32, "bader_charges_e": {"Ru1": 0.13, "C2": 0.44, "O3": -1.08, "C4": 0.45, "O5": -1.09, "C6": 0.91, "O7": -1.09, "Cl8": -0.47, "Cl9": -0.83, "Al10": 2.2}, "work_function_eV": {"clean": 4.91, "with_it": 5.4}, "d_band_centre_of_the_bonded_atoms_when_clean_eV": -0.83, "largest_move_of_a_slab_atom_Å": 0.25, "wavenumbers_cm-1": "76i 31i 22 45 62 94 103 114 122 141 145 163 174 186 190 230 237 246 298 317 365 368 381 415 416 444 449 499 510 521 578 802 1166 1342 1533 1640 1753 1894 1961"}}, "notes": ["Whatever has over nine atoms other than H is in a wider cell than the rest. Each energy is taken against its own cell's clean slab."], "run_times": ["a search for a fragment's poses with the learned potential PET-MAD (121 atoms): 1,411 s on 16 vCPUs (AMD EPYC).", "a search for a step's saddles with the learned potential PET-MAD (125 atoms): 4,973 s on 16 vCPUs (Intel Xeon).", "rev-vdW-DF2 search for a saddle and its ends in our DFT code, with the learned potential PET-MAD choosing the steps (125 atoms): 13,876 s on 16 vCPUs (Intel Xeon).", "rev-vdW-DF2 relaxation of a slab in our DFT code (112 atoms): 59 s on 16 vCPUs (Intel Xeon).", "rev-vdW-DF2 single point on a slab in our DFT code, with a search for lower electronic states, 3 runs (112 to 125 atoms): 43 to 1,091 s each on 16 vCPUs (AMD EPYC, Intel Xeon).", "r²SCAN+rVV10 single point on a slab in our DFT code, with a search for lower electronic states, 2 runs (112 to 125 atoms): 177 to 391 s each on 16 vCPUs (AMD EPYC, Intel Xeon).", "optB88-vdW single point on a slab in our DFT code, with a search for lower electronic states, 2 runs (112 to 125 atoms): 167 to 302 s each on 16 vCPUs (Intel Xeon).", "RPBE single point on a slab in our DFT code, with a search for lower electronic states, 2 runs (112 to 125 atoms): 69 to 174 s each on 16 vCPUs (AMD EPYC, Intel Xeon).", "searches for saddles and their ends with a learned potential, and not DFT (125 atoms): 20 s on one shared H100.", "rev-vdW-DF2 relaxation of a held top in our DFT code, with the learned potential PET-MAD choosing the steps (125 atoms): 175 s on 16 vCPUs (AMD EPYC).", "rev-vdW-DF2 force constants of an adsorbate by finite differences in our DFT code, 3 runs (125 atoms): 587 to 831 s each on 16 vCPUs (AMD EPYC, Intel Xeon)."]}